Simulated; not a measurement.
{"formula": "MgZn3", "space_group": "P6_3/mmc", "property": "electric field gradients and quadrupole couplings", "method": {"name": "r²SCAN", "program": "dft", "known_error": "In our tests on 74 crystals, 83 quadrupole couplings of various elements lay typically 10% from the measured ones, and within 25% four times in five, though small ones can be far off."}, "notes": ["The gradients are for atoms at rest. Vzz is the tensor's principal value of largest size. A coupling is the size of eQVzz/h, for the isotope's tabulated quadrupole moment Q (Stone, IAEA, INDC(NDS)-0833, 2021). A site's number counts its element's sites in the structure's order."], "caution": "Some of these results are doubtful; see the notes after them.", "structure": {"cell": {"a": 4.292, "c": 8.08}, "sites": [["Mg", "2c", "1/3", "2/3", 0.25], ["Zn", "2a", 0, 0, 0], ["Zn", "4f", "1/3", "2/3", 0.5882]], "relaxed_in": "r²SCAN", "starting_structure": "a calculated one from the Alexandria database"}, "values": {"sites": {"Mg": {"Vzz_1e21_V_per_m2": -0.41, "asymmetry": 0.0, "isotope": "25Mg", "quadrupole_coupling_size_MHz": 1.97, "highest_NQR_line_MHz": 0.592}, "Zn1": {"Vzz_1e21_V_per_m2": 7.91, "asymmetry": 0.0, "Vzz_axis": "along c", "isotope": "67Zn", "quadrupole_coupling_size_MHz": 23.3, "highest_NQR_line_MHz": 7.0}, "Zn2": {"Vzz_1e21_V_per_m2": 0.14, "asymmetry": 0.0, "Vzz_axis": "along c (along its bonds to Mg and Zn)", "isotope": "67Zn", "quadrupole_coupling_size_MHz": 0.402, "highest_NQR_line_MHz": 0.12}}}, "ground_state": {"method": "r²SCAN", "program": "dft", "energy_above_hull_meV_per_atom": 50, "magnetic_order": "none"}, "notes_on_the_results": {"notes": ["At Mg, a coarser mesh of k-points may change the gradient by up to a quarter, or by 0.04 × 10²¹ V/m² where it is small.", "The remaining notes are on the crystal's structure and ground state.", "Another structure of this formula, one from Alexandria in space group R-3m, lies 26 meV per atom below the crystal."]}, "run_times": {"this_property": ["r²SCAN single point with electric field gradients (8 atoms, 3,610 k-points): 5 s on 16 vCPUs (AMD EPYC).", "r²SCAN single point with electric field gradients (8 atoms, 1,800 k-points): 28 s on 4 vCPUs (Intel Xeon).", "Together these used 3.2 vCPU-minutes."]}}